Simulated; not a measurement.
{"formula": "HoZn3P3", "space_group": "P6_3/mmc", "property": "orbital make-up of the electronic states", "method": {"name": "r²SCAN, with Löwdin's projections of the states", "program": "our DFT code", "known_error": "In our tests on 61 crystals, our DFT code and VASP agreed within 0.05 eV on a centre and 1 point on a share nine times in ten, but another choice of orbitals often changes a share by 10 to 60% of itself, and typically moves a centre by 0.1 eV, or by 0.3 for an early metal's d and 0.7 for a metal's p."}, "notes": ["Our DFT code projects the states on free atoms' orbitals, made orthogonal by Löwdin's method, and our own script averages over energy, so counts and shares are approximate.", "A shell's centre is the mean energy of the middle 80% of its filled states, over all its element's atoms, and its marks are the means around their 10% and 90% points. Its count includes its share of the bonds, so a formally empty shell has one too.", "In our tests against measurement (in arXiv:1505.05245 and arXiv:2007.11150), r²SCAN put the d states of Zn and Cd 1.6 to 3.2 eV too high.", "Energies are from the valence-band top, and states are counted down to −17 eV. A shell may have gaps between its marks, so its centre is a mean and needn't be a level. Weight in a distant band can pull a mark far out, and the centre too.", "The shares of the highest filled and the lowest empty state are means over any states that are degenerate with them. Those within 0.3 eV can differ, since a flatter band nearby can outweigh that state.", "The rest of the states lies in shells that aren't named, such as most elements' outer s, or in no orbital, as between the atoms. Most metals' empty p shells aren't projected on, so their neighbours' counts and shares take in part of that weight.", "The d shell of Ho is wide enough to take in part of the neighbours' states, so its weight in the filled states can be too high.", "The remaining notes are on the crystal's structure and ground state.", "Ho is calculated as trivalent, with its 4f electrons held in the core, so their moment and levels are left out. Its PAW file is pslibrary's, regenerated with an added f projector that was set by agreement with VASP."], "caution": "The crystal's structure or ground state is in some doubt; see the notes after the results.", "values": {"filled_shells": {"Ho 5d": {"electrons_per_atom": 2.1, "centre_eV": null, "lower_mark_eV": null, "upper_mark_eV": -1.9}, "Zn 3d": {"electrons_per_atom": 10.0, "centre_eV": -7.55, "lower_mark_eV": -7.9, "upper_mark_eV": -6.9}, "P 3p": {"electrons_per_atom": 4.5, "centre_eV": -3.22, "lower_mark_eV": -6.4, "upper_mark_eV": -1.3}}, "shares_within_0.3_eV_of_the_valence_band_top_percent": {"P 3p": 85, "Zn 3d": 7, "Ho 5d": 2, "the rest": 6}, "shares_within_0.3_eV_of_the_conduction_band_bottom_percent": {"Ho 5d": 61, "P 3p": 18, "Zn 3d": 2, "the rest": 19}, "shares_of_the_highest_filled_state_percent": {"P 3p": 88, "Zn 3d": 7, "the rest": 5}, "shares_of_the_lowest_empty_state_percent": {"Ho 5d": 65, "P 3p": 17, "Zn 3d": 2, "the rest": 17}}, "structure": {"cell": {"a": 3.963, "c": 19.732}, "sites": [["Ho", "2a", 0, 0, 0], ["Zn", "2c", "1/3", "2/3", 0.25], ["Zn", "4f", "1/3", "2/3", 0.6286], ["P", "2d", "1/3", "2/3", 0.75], ["P", "4f", "1/3", "2/3", 0.084]], "relaxed_in": "r²SCAN", "starting_structure": "a calculated one from the Materials Project"}, "ground_state": {"method": "r²SCAN", "program": "our DFT code", "energy_above_hull_meV_per_atom": 0, "magnetic_order_without_4f_moments": "none"}, "notes_on_the_results": {"notes": ["Part of Ho 5d lies far down, among the s bands, which pull its lower mark down to −10.6 eV, and can pull its centre too, which comes out at −4.25 eV, so neither is given as a value.", "The remaining notes are on the crystal's structure and ground state.", "In r²SCAN, a gap as narrow as this crystal's is often half the real one, or less."]}, "run_times": {"this_property": ["Our DFT code, r²SCAN single point with density of states (14 atoms, 243 k-points, 768-point k-mesh for the density of states): 21 s on 16 vCPUs (Intel Xeon)."]}}